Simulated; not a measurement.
{"formula": "C8H10Mn3N8O10", "space_group": "P2_1/c", "property": "Bader charges", "method": {"name": "r²SCAN+rVV10, with Bader's analysis of the density", "program": "our DFT code", "known_error": "In our tests on over 100 crystals, our DFT code's and VASP's mean charges of an element differed by 0.01 e in the median, and by about 0.3 e at most, in perchlorates, where our DFT code's match a calculation with all the electrons."}, "notes": ["Sites are numbered by element in the order of the structure's list, and are given only where an element's atoms differ by 0.05 e or more.", "A Bader charge is not an oxidation state: in a salt it's usually smaller, and in an alloy it also counts how the atoms share the space.", "Our own script averages the atoms' charges, and gives any maximum of the density on a bond between two like atoms of a non-metal or metalloid to those atoms.", "The remaining notes are on the crystal's structure and ground state.", "Without a U, the gap in r²SCAN+rVV10 of a compound with moments on an open d shell can be several times too narrow.", "r²SCAN+rVV10 can choose the wrong magnetic order, or give one to a crystal that really has none."], "caution": "The crystal's structure or ground state is in some doubt; see the notes after the results.", "values": {"mean_charges_e": {"Mn": 1.58, "C": 1.1, "O": -1.29, "N": -0.72, "H": 0.51}, "charges_of_unlike_sites_e": {"Mn1": 1.53, "Mn2": 1.6, "C1": 1.75, "C2": 0.48, "C3": 0.46, "C4": 1.72, "O1": -1.27, "O2": -1.3, "O3": -1.29, "O4": -1.31, "O5": -1.26, "N1": -1.22, "N2": -0.75, "N3": -0.14, "N4": -0.79, "H1": 0.42, "H2": 0.41, "H3": 0.44, "H4": 0.65, "H5": 0.64}, "mean_basin_volumes_Å3": {"Mn": 10.5, "C": 6.5, "O": 16.4, "N": 13.6, "H": 2.9}}, "structure": {"cell": {"a": 11.999, "b": 9.378, "c": 6.931, "beta": 97.44}, "sites": [["Mn", "2a", 0, 0, 0], ["Mn", "4e", 0.3829, 0.0068, 0.6257], ["C", "4e", 0.222, 0.0472, 0.2427], ["C", "4e", 0.2313, 0.6027, 0.6786], ["C", "4e", 0.3083, 0.7138, 0.7194], ["C", "4e", 0.4214, 0.7292, 0.8272], ["O", "4e", 0.1384, 0.1172, 0.1679], ["O", "4e", 0.2956, 0.0975, 0.3737], ["O", "4e", 0.3548, 0.1286, 0.8725], ["O", "4e", 0.4679, 0.6214, 0.9143], ["O", "4e", 0.4671, 0.6494, 0.3302], ["N", "4e", 0.0573, 0.0773, 0.7249], ["N", "4e", 0.1407, 0.6601, 0.5705], ["N", "4e", 0.1582, 0.7021, 0.0475], ["N", "4e", 0.2593, 0.6679, 0.1361], ["H", "4e", -0.0102, 0.1062, 0.6275], ["H", "4e", 0.1004, 0.0019, 0.6597], ["H", "4e", 0.1065, 0.1662, 0.7432], ["H", "4e", 0.3254, 0.2272, 0.8648], ["H", "4e", 0.4157, 0.1299, 0.9821]], "relaxed_in": "r²SCAN+rVV10", "starting_structure": "a measured one from the Crystallography Open Database"}, "ground_state": {"method": "r²SCAN+rVV10", "program": "our DFT code", "energy_above_hull_meV_per_atom": 143, "magnetic_order": "antiferromagnetic", "kind_of_order_is_decided_in_this_method": false}, "notes_on_the_results": {"notes": ["The remaining notes are on the crystal's structure and ground state.", "Its volume ends 8% smaller than in the measured structure from which it began.", "The magnetic order is undecided, since the lowest states are too close to rank with confidence.", "The gap depends on the order: in r²SCAN+rVV10 and on the same k-points, another state, with a net moment of 5.0 μB per formula unit, has a gap that is 0.06 eV narrower."]}, "run_times": {"this_property": ["Our DFT code, r²SCAN+rVV10 single point with Bader charges (78 atoms, 60 k-points, spin-polarised): 3.1 min on 16 vCPUs (AMD EPYC)."]}}